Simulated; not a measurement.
{"material": "amorphous SiO₂/largely crystalline HfO₂ with an oxide layer of 50% Nb and 50% Sc", "family": "dipole layers between amorphous silica and largely crystalline hafnia", "design": {"dopant": "Sc", "codopant": "Nb", "share": 50}, "added_cations_1e14_per_cm2": {"Nb": 3.63, "Sc": 3.63}, "method": "Learned potentials made this structure. NEP89 quenched the two films, and PET-MAD relaxed them, and then, with every mass set to 25 u, melted the middle of the stack at 5000 K, held it at 3200 K for 4.5 ps, cooled it to 1400 K in 9 ps and then to 100 K, and relaxed it. r²SCAN at 500 eV (PAW, Γ point, dipole correction) then relaxed it for up to 12 steps, towards 0.12 eV/Å. Atoms tagged 0 stayed where the potentials put them, and those tagged 2 moved as one body. The undoped stacks' and crystalline oxides' values were calculated beforehand in the DFT code, with the same PAW files. A threshold shift is the vacuum step of a blank, which is the same stack with a layer of HfO₂, less this stack's.", "check_against_measurements": "This method missed its check: for six elements, differences between mean shifts were 0.32 V off, where 0.25 was allowed and predicting no change gives 0.44. That supports a large change's direction, and not its size. The other quantities are unchecked. No measured shift was compared for Nb. Measured with Sc alone, in other stacks: −0.05 V for a whole film of its oxide, with fixed charge taken out (Adachi et al., ECS Transactions 11(4), 157, 2007).", "limits": "There is no silicon channel, gate metal or fixed charge, and the layer was put at the interface by hand. The potentials have no explicit long-range electrostatics. PET-MAD's energies favour large dipoles more than r²SCAN's do, so it probably exaggerates differences between layers. The slab's free faces can set its gap. The melt's height is fixed by an assumed volume for each oxide, which the added thickness mostly repeats.", "note": "This is one small glass. Its step scatters from glass to glass by 0.6 to 1.2 V, depending on the layer, so only the mean of many is a prediction. A state's shares are as the DFT code divides it among the atoms, and another division would give other shares.", "zero_of_the_shifts": "The blank only adds HfO₂ to HfO₂, which should shift nothing, yet its vacuum step lies 0.26 ± 0.05 V from that of the stack with no layer, for an unknown cause. So the zero of these shifts is unsure by about that much, and those from the blank were mostly more negative than the measured ones. This layer's mean shift is negative from the blank and positive from the stack with no layer, so the calculation doesn't show which way it moves a threshold.", "threshold_shift_of_all_cells_V": {"mean": -0.1, "standard_error": 0.065, "cells": 128, "mean_from_the_stack_with_no_layer": 0.164}, "r2SCAN": {"vacuum_step_hafnia_less_silica_eV": -0.879, "slab_gap_eV": 3.683, "highest_filled_state_shares": {"O": 0.95, "Si": 0.0, "Hf": 0.05, "Sc": 0.0, "Nb": 0.0}, "lowest_empty_state_shares": {"O": 0.33, "Si": 0.0, "Hf": 0.16, "Sc": 0.03, "Nb": 0.47}, "threshold_shift_V": 0.105, "largest_force_left_eV_per_angstrom": 0.084, "dopants": {"Nb": {"effective_coordination_number": 4.43, "oxygen_bond_angstrom": 1.909, "share_of_its_oxygens_on_Si": 0.11, "share_of_its_oxygens_on_Hf": 0.74}, "Sc": {"effective_coordination_number": 5.31, "oxygen_bond_angstrom": 2.112, "share_of_its_oxygens_on_Si": 0.39, "share_of_its_oxygens_on_Hf": 0.44}}, "Si_O_Si_bridges": 44, "oxygens_on_one_Si": 8, "O_O_bonds": 0}, "structure_from_the_learned_potentials": {"cell_angstrom": [10.5, 10.5, 29.0], "elements": "O O O O O O Si O O O O Si O Si O O O O O O Si Si O O O Si O O Si Si O O Si O O O Si Si O O O Si O Si O Si O O O O O Si Si Si O O Si Si O Si O Si O Si O O O Si O O O Si O O O Hf O O O Hf Hf Hf O O O Hf Hf O O O O O O O O O O O Hf O O Hf O Hf O Hf O O Hf Hf O O Hf O O Hf Hf Hf O O O O O Hf Hf Hf O O O O O O Hf O O O Hf Hf O O Hf Hf O O Sc O O O O O O O O Nb Sc Nb O O O Nb Sc O O O O Nb O Sc", "tags": "100011010110110101000100011010111101001101001011100110001101101100100010121122221211212212122221111112212112212121122112222121111212211211122212111111111111111111111111", "positions_angstrom": [[10.205, 8.025, 14.646], [0.661, 9.747, 8.043], [6.392, 0.08, 5.778], [7.056, 6.276, 7.668], [8.516, 2.029, 9.225], [6.678, 4.441, 9.689], [3.548, 4.322, 8.29], [1.462, 3.044, 11.786], [1.014, 5.761, 5.42], [1.38, 9.58, 10.525], [5.7, 10.133, 16.8], [2.032, 4.522, 5.719], [3.049, 7.539, 10.836], [6.645, 9.52, 9.823], [0.21, 8.219, 5.925], [6.992, 2.334, 11.292], [8.786, 9.761, 6.768], [3.47, 5.314, 9.548], [6.623, 9.384, 8.192], [3.448, 2.837, 8.937], [7.683, 5.137, 8.599], [4.805, 10.252, 11.951], [4.848, 4.446, 7.321], [6.923, 8.059, 5.843], [3.56, 4.6, 5.067], [10.409, 5.528, 9.245], [5.218, 4.163, 11.949], [0.083, 6.417, 7.832], [1.487, 10.487, 9.228], [8.781, 2.547, 7.792], [6.863, 8.096, 10.592], [2.802, 5.325, 12.172], [2.204, 8.701, 11.579], [3.378, 9.507, 12.329], [0.452, 0.403, 5.665], [4.462, 1.281, 12.306], [10.4, 6.648, 6.222], [6.131, 1.59, 6.346], [8.605, 8.187, 12.576], [6.261, 6.83, 12.932], [1.228, 3.154, 5.27], [8.774, 5.005, 13.366], [7.602, 1.926, 6.905], [0.953, 1.858, 6.231], [1.009, 6.147, 10.254], [5.069, 4.354, 5.714], [8.845, 5.805, 9.566], [5.24, 10.146, 10.358], [0.898, 3.376, 15.57], [2.431, 1.623, 6.841], [10.278, 2.245, 7.285], [0.414, 2.629, 10.613], [8.235, 1.504, 10.693], [3.51, 1.493, 8.033], [5.62, 2.829, 5.394], [5.017, 1.381, 7.499], [6.945, 8.119, 12.238], [6.666, 3.931, 11.261], [8.871, 6.285, 5.735], [2.566, 6.011, 10.713], [0.958, 1.458, 9.627], [7.275, 6.494, 6.076], [7.416, 8.536, 15.164], [10.054, 7.6, 13.059], [2.263, 4.556, 7.331], [8.531, 4.134, 7.661], [7.86, 10.451, 10.457], [10.399, 9.663, 6.598], [6.222, 5.468, 5.322], [3.064, 0.186, 8.842], [0.977, 8.136, 12.494], [7.186, 9.444, 6.657], [8.175, 5.853, 14.582], [4.054, 10.251, 23.92], [4.802, 6.862, 14.989], [9.175, 7.869, 19.811], [9.291, 2.605, 21.919], [7.55, 7.811, 23.875], [7.556, 10.254, 23.923], [5.802, 3.852, 23.503], [4.046, 5.669, 18.351], [7.553, 1.194, 22.398], [3.094, 3.621, 14.03], [0.462, 6.787, 20.332], [4.052, 2.558, 23.87], [2.866, 3.049, 16.107], [4.057, 6.439, 22.397], [9.304, 0.075, 22.109], [7.833, 4.66, 12.118], [4.051, 5.002, 23.928], [4.645, 2.143, 15.95], [2.297, 2.598, 21.918], [0.557, 4.998, 23.933], [9.298, 7.852, 21.917], [5.806, 0.076, 22.106], [2.132, 2.138, 17.811], [7.5, 1.276, 20.166], [5.61, 4.485, 18.678], [2.215, 2.716, 19.715], [4.093, 2.078, 20.108], [0.265, 9.155, 16.759], [5.806, 9.104, 23.495], [5.799, 2.602, 21.915], [9.11, 9.574, 15.614], [7.552, 5.003, 23.932], [9.292, 2.439, 19.712], [1.626, 6.182, 14.758], [0.547, 2.556, 23.873], [9.3, 3.853, 23.507], [5.999, 2.826, 19.8], [5.805, 5.323, 22.113], [3.551, 4.707, 16.699], [7.553, 6.442, 22.403], [8.322, 10.252, 17.304], [2.447, 10.045, 18.352], [2.307, 9.1, 23.496], [0.557, 6.436, 22.4], [5.737, 7.929, 19.859], [1.796, 6.737, 17.512], [2.313, 7.848, 21.911], [7.546, 2.56, 23.876], [4.06, 7.809, 23.868], [9.305, 5.326, 22.12], [0.601, 0.139, 18.237], [4.053, 1.19, 22.395], [9.477, 2.616, 15.786], [6.751, 6.467, 17.062], [7.408, 6.636, 20.18], [6.353, 1.94, 18.0], [0.562, 7.807, 23.867], [4.614, 7.59, 18.04], [2.305, 5.32, 22.11], [9.304, 9.105, 23.5], [9.816, 1.839, 17.812], [9.41, 6.396, 18.311], [0.555, 10.247, 23.926], [0.719, 5.631, 18.859], [3.985, 9.347, 17.424], [0.635, 1.37, 20.158], [2.302, 0.072, 22.107], [0.552, 1.188, 22.4], [2.303, 3.852, 23.503], [10.191, 9.47, 19.448], [5.806, 7.851, 21.911], [3.525, 2.961, 12.171], [6.076, 9.472, 12.681], [7.489, 2.049, 15.091], [9.626, 1.959, 11.412], [10.062, 5.957, 12.844], [0.123, 3.903, 9.586], [2.563, 4.674, 19.272], [4.319, 6.517, 20.275], [9.597, 3.746, 13.943], [6.317, 3.044, 16.007], [4.596, 5.503, 13.542], [1.421, 7.631, 15.88], [5.885, 4.474, 14.88], [0.21, 3.86, 19.581], [9.81, 0.798, 15.078], [6.759, 0.044, 18.273], [7.672, 5.258, 18.347], [5.128, 9.794, 19.251], [7.484, 8.992, 19.365], [8.035, 3.835, 16.859], [2.869, 8.723, 15.78], [6.64, 6.843, 15.258], [7.855, 3.825, 19.782], [1.19, 4.436, 13.704]]}, "structure_after_r2SCAN": {"cell_angstrom": [10.5, 10.5, 29.0], "elements": "O O O O O O Si O O O O Si O Si O O O O O O Si Si O O O Si O O Si Si O O Si O O O Si Si O O O Si O Si O Si O O O O O Si Si Si O O Si Si O Si O Si O Si O O O Si O O O Si O O O Hf O O O Hf Hf Hf O O O Hf Hf O O O O O O O O O O O Hf O O Hf O Hf O Hf O O Hf Hf O O Hf O O Hf Hf Hf O O O O O Hf Hf Hf O O O O O O Hf O O O Hf Hf O O Hf Hf O O Sc O O O O O O O O Nb Sc Nb O O O Nb Sc O O O O Nb O Sc", "tags": "100011010110110101000100011010111101001101001011100110001101101100100010121122221211212212122221111112212112212121122112222121111212211211122212111111111111111111111111", "positions_angstrom": [[10.242, 7.932, 14.537], [0.661, 9.747, 8.043], [6.392, 0.08, 5.778], [7.056, 6.276, 7.668], [8.525, 2.007, 9.217], [6.67, 4.411, 9.649], [3.548, 4.322, 8.29], [1.481, 3.061, 11.718], [1.014, 5.761, 5.42], [1.383, 9.661, 10.552], [5.779, 10.125, 16.602], [2.032, 4.522, 5.719], [3.048, 7.598, 10.706], [6.648, 9.506, 9.816], [0.21, 8.219, 5.925], [7.001, 2.315, 11.276], [8.786, 9.761, 6.768], [3.499, 5.336, 9.52], [6.623, 9.384, 8.192], [3.448, 2.837, 8.937], [7.683, 5.137, 8.599], [4.828, 10.224, 11.937], [4.848, 4.446, 7.321], [6.923, 8.059, 5.843], [3.56, 4.6, 5.067], [10.398, 5.533, 9.238], [5.222, 4.153, 11.89], [0.083, 6.417, 7.832], [1.483, 10.507, 9.216], [8.781, 2.547, 7.792], [6.867, 8.073, 10.558], [2.817, 5.378, 12.1], [2.232, 8.723, 11.53], [3.41, 9.469, 12.329], [0.452, 0.403, 5.665], [4.474, 1.258, 12.26], [10.4, 6.648, 6.222], [6.131, 1.59, 6.346], [8.646, 8.198, 12.488], [6.304, 6.816, 12.889], [1.228, 3.154, 5.27], [8.815, 4.994, 13.253], [7.602, 1.926, 6.905], [0.953, 1.858, 6.231], [1.025, 6.146, 10.212], [5.069, 4.354, 5.714], [8.837, 5.818, 9.562], [5.235, 10.116, 10.341], [0.968, 3.297, 15.363], [2.431, 1.623, 6.841], [10.278, 2.245, 7.285], [0.406, 2.631, 10.58], [8.246, 1.482, 10.686], [3.51, 1.493, 8.033], [5.62, 2.829, 5.394], [5.017, 1.381, 7.499], [6.975, 8.106, 12.2], [6.67, 3.909, 11.219], [8.871, 6.285, 5.735], [2.585, 6.062, 10.654], [0.963, 1.49, 9.571], [7.275, 6.494, 6.076], [7.467, 8.485, 15.028], [10.082, 7.566, 12.946], [2.263, 4.556, 7.331], [8.531, 4.134, 7.661], [7.863, 10.433, 10.451], [10.399, 9.663, 6.598], [6.222, 5.468, 5.322], [3.064, 0.186, 8.842], [1.014, 8.109, 12.415], [7.186, 9.444, 6.657], [8.239, 5.83, 14.48], [4.156, 10.198, 23.663], [4.825, 6.838, 14.923], [9.291, 7.823, 19.563], [9.392, 2.551, 21.662], [7.652, 7.757, 23.618], [7.658, 10.2, 23.666], [5.904, 3.798, 23.246], [4.13, 5.632, 18.107], [7.655, 1.14, 22.141], [3.172, 3.619, 13.874], [0.555, 6.708, 20.082], [4.154, 2.505, 23.613], [2.925, 2.954, 15.903], [4.158, 6.385, 22.14], [9.405, 0.021, 21.852], [7.846, 4.654, 12.032], [4.153, 4.948, 23.671], [4.726, 2.098, 15.741], [2.398, 2.544, 21.661], [0.659, 4.944, 23.676], [9.4, 7.798, 21.66], [5.907, 0.022, 21.849], [2.201, 2.043, 17.6], [7.584, 1.216, 19.902], [5.692, 4.419, 18.389], [2.307, 2.692, 19.484], [4.185, 2.042, 19.85], [0.365, 9.171, 16.543], [5.908, 9.05, 23.238], [5.901, 2.548, 21.658], [9.177, 9.534, 15.419], [7.654, 4.949, 23.675], [9.384, 2.395, 19.46], [1.719, 6.164, 14.59], [0.649, 2.502, 23.616], [9.402, 3.799, 23.25], [6.084, 2.798, 19.546], [5.907, 5.269, 21.856], [3.552, 4.619, 16.502], [7.655, 6.388, 22.146], [8.399, 10.194, 17.101], [2.569, 9.993, 18.185], [2.409, 9.047, 23.239], [0.659, 6.382, 22.143], [5.856, 7.853, 19.601], [1.929, 6.746, 17.315], [2.414, 7.794, 21.654], [7.648, 2.506, 23.619], [4.162, 7.755, 23.611], [9.407, 5.272, 21.864], [0.739, 0.104, 18.036], [4.155, 1.136, 22.138], [9.55, 2.544, 15.579], [6.806, 6.48, 16.959], [7.527, 6.568, 19.934], [6.463, 1.909, 17.761], [0.664, 7.753, 23.61], [4.666, 7.555, 17.821], [2.407, 5.266, 21.853], [9.406, 9.051, 23.244], [9.907, 1.769, 17.568], [9.522, 6.374, 18.04], [0.657, 10.194, 23.669], [0.817, 5.589, 18.591], [4.079, 9.31, 17.21], [0.722, 1.339, 19.924], [2.403, 0.018, 21.85], [0.654, 1.134, 22.143], [2.405, 3.798, 23.246], [10.31, 9.417, 19.226], [5.908, 7.797, 21.654], [3.562, 2.934, 12.032], [6.108, 9.459, 12.65], [7.54, 2.042, 14.846], [9.647, 1.925, 11.39], [10.081, 5.94, 12.684], [0.086, 3.909, 9.578], [2.653, 4.637, 19.051], [4.446, 6.425, 20.024], [9.66, 3.737, 13.785], [6.393, 2.991, 15.83], [4.552, 5.446, 13.528], [1.515, 7.634, 15.694], [5.95, 4.5, 14.783], [0.282, 3.814, 19.268], [9.835, 0.744, 14.81], [6.854, -0.002, 18.085], [7.786, 5.216, 18.13], [5.242, 9.734, 19.045], [7.594, 8.941, 19.158], [8.144, 3.779, 16.654], [2.941, 8.751, 15.557], [6.678, 6.803, 15.134], [7.936, 3.772, 19.559], [1.233, 4.433, 13.558]]}, "run_times": ["melt and quench of 2 cells with the learned potential PET-MAD, 64 runs (168 atoms): 2,104 to 5,550 s each on 4 vCPUs (AMD EPYC, Intel Xeon).", "r²SCAN relaxation, 128 runs (168 atoms): 101 to 1,248 s each on 16 vCPUs (AMD EPYC, Intel Xeon).", "HSE06 single point, 4 runs (168 atoms): 422 to 907 s each on 16 vCPUs (AMD EPYC, Intel Xeon)."]}